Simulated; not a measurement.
{"formula": "LaNiRhGa2", "space_group": "P4/nmm", "property": "optical response and colour of a metal", "method": {"name": "r²SCAN", "program": "dft", "known_error": "In our tests on 21 metals, its reflectance near 633 nm missed the measured one by 4 percentage points in the median, but by 19 to 28 in copper, TiN and AuAl₂, and in an earlier test by 38 in VN."}, "notes": ["The spectrum is that of independent particles, without local fields or spin–orbit coupling. The free electrons' damping isn't calculated, but taken as 0.1 eV. The transitions between bands are smeared by 0.1 eV, and their lifetimes, which would smooth peaks and dips, are left out.", "A reflectance is a flat surface's at normal incidence, and the colour is that of its mirror reflection in daylight. They and ε are means over polarisations. The film is free-standing and has that mean ε, and the sunlight is AM1.5G. The sphere is far smaller than the wavelength, and a value for a range is a mean over photon energy.", "r²SCAN misplaces the f levels of La, so the transitions from or to them are unreliable.", "The lowest plasmon is taken as the first energy at which ε₁ rises through zero with an ε₂ under 2, or under 5 if that zero is sharp. The strongest peak of energy loss can lie far higher. Over 8 eV ε₁ often grazes zero, so the plasmon can be many eV wide, and another zero could have counted. Its energy hasn't been tested against measurement."], "structure": {"origin_choice": 2, "cell": {"a": 4.283, "c": 9.916}, "sites": [["La", "2c", 0.25, 0.25, 0.2381], ["Ni", "2a", 0.75, 0.25, 0], ["Rh", "2c", 0.25, 0.25, 0.6344], ["Ga", "2b", 0.75, 0.25, 0.5], ["Ga", "2c", 0.25, 0.25, 0.8909]], "relaxed_in": "r²SCAN", "starting_structure": "a calculated one from the Open Quantum Materials Database"}, "values": {"unscreened_plasma_energy_of_free_electrons_eV": 4.5, "least_unscreened_plasma_energy_over_polarisations_eV": 3.17, "polarisation_of_plasmon_and_onset": "across c", "lowest_plasmon_eV": 13.35, "interband_onset_eV": null, "reflectance_percent": {"450 nm": 55, "550 nm": 58, "633 nm": 58, "650 nm": 58}, "permittivity_at_633_nm": {"ε1": -4.6, "ε2": 19}, "interband_ε2": {"0.5 eV": 70, "0.75 eV": 51, "1 eV": 31, "1.25 eV": 23, "1.5 eV": 21, "2 eV": 19, "3 eV": 9.4, "5 eV": 6.0}, "plasmonic_quality_−ε1/ε2_at_633_nm": 0.24, "colour_CIELAB": {"L*": 81, "a*": 0, "b*": 3, "C*": 3}, "sunlight_absorbed_by_an_opaque_piece_percent": 37, "daylight_through_a_10_nm_film_percent": 26, "width_of_hyperbolic_range_eV": 0.0, "absorption_of_a_small_sphere_in_water_um2_per_um3": {"400 to 700 nm": 20, "700 to 1350 nm": 5.7}, "mean_interband_ε2_from_800_to_2500_nm": 37}, "ground_state": {"method": "r²SCAN", "program": "dft", "energy_above_hull_meV_per_atom": 42, "magnetic_order": "none"}, "notes_on_the_results": {"notes": ["The free electrons' plasma energy is 4.50 eV (5.0 across c and 3.2 along c). The plasmon is given for light polarised across c, where the crystal conducts best. That polarisation's ε₁ first rises through zero at 4.11 eV, but with an ε₂ of 7.1 that is too damped to count as a plasmon. The lowest zero that is sharp, or has little loss, is the plasmon at 13.35 eV.", "Up to 8 eV, the mean ε₂ of the transitions between bands has local peaks of 8.6 at 4.4 eV and 6.5 at 7.2 eV. For light polarised across c, the ε₂ of the transitions between bands is already over 1 at 0.3 eV, the lowest energy that is looked at, so no onset is given. A clear window, in which it stays under 1 just above the plasmon, is looked for only where the plasmon lies under 5 eV.", "At 633 nm, depending on the polarisation, it reflects 61% across c and 53% along c, a contrast of 7 points by the unrounded values.", "The absorption of a small sphere of it in water has no strong, clear peak between 0.5 and 5 eV, but rises to 80 μm² per μm³ by 5 eV. The sphere's plasmon needs ε₁ near −3.5 and a small ε₂.", "From 6.70 eV to 7.20 eV, ε₁ is negative for one polarisation and positive for another, and that is the widest of several such stretches. But to count as hyperbolic it has to be larger in size than ε₂ in both, and no such range is 0.05 eV wide. Within that stretch it comes nearest at 6.90 eV, where ε is 0.36 + 6.2i across c and −0.35 + 5.9i along c.", "The remaining notes are on the crystal's structure and ground state.", "The crystal lies 42 meV per atom above another structure of this formula, one from OQMD in space group P4/nmm too but with its atoms arranged differently."]}, "run_times": {"this_property": ["r²SCAN single point with independent-particle optics (10 atoms, 294 k-points, 147-point k-mesh for the optics, 176 bands, k·p interpolation between the k-points): 2.0 min on 4 vCPUs (Intel Xeon)."]}}